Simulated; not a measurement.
{"formula": "La2Rh3ZnSb4", "space_group": "P-4m2", "property": "Bader charges", "method": {"name": "r²SCAN, with Bader's analysis of the density", "program": "our DFT code", "known_error": "In our tests on over 100 crystals, our DFT code's and VASP's mean charges of an element differed by 0.01 e in the median, and by about 0.3 e at most, in perchlorates, where our DFT code's match a calculation with all the electrons."}, "notes": ["Sites are numbered by element in the order of the structure's list, and are given only where an element's atoms differ by 0.05 e or more.", "A Bader charge is not an oxidation state: in a salt it's usually smaller, and in an alloy it also counts how the atoms share the space.", "Our own script averages the atoms' charges, and gives any maximum of the density on a bond between two like atoms of a non-metal or metalloid to those atoms.", "Electrons between the atoms, as in an electride, count as an atom's unless the density has a maximum there.", "The values leave out spin–orbit coupling."], "values": {"mean_charges_e": {"La": 1.57, "Rh": -0.91, "Zn": 0.17, "Sb": -0.15}, "charges_of_unlike_sites_e": {"Rh1": -0.82, "Rh2": -0.95, "Sb1": 0.09, "Sb2": 0.11, "Sb3": -0.39}, "mean_basin_volumes_Å3": {"La": 23.0, "Rh": 21.5, "Zn": 15.9, "Sb": 23.8}}, "structure": {"cell": {"a": 4.578, "c": 10.569}, "sites": [["La", "2g", 0, 0.5, 0.251], ["Rh", "1a", 0, 0, 0], ["Rh", "2g", 0, 0.5, 0.619], ["Zn", "1b", 0.5, 0.5, 0], ["Sb", "1c", 0.5, 0.5, 0.5], ["Sb", "1d", 0, 0, 0.5], ["Sb", "2g", 0, 0.5, 0.8648]], "relaxed_in": "r²SCAN", "starting_structure": "a calculated one from the Alexandria database"}, "ground_state": {"method": "r²SCAN", "program": "our DFT code", "energy_above_hull_meV_per_atom": 69, "magnetic_order": "none"}, "run_times": {"this_property": ["Our DFT code, r²SCAN single point with Bader charges (10 atoms, 384 k-points): 43 s on 4 vCPUs (AMD EPYC)."]}}